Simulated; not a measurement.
{"formula": "Ba2NiRh", "space_group": "R3m", "property": "surface energy and work function", "of": {"face": "(0 0 0 1)", "terminations": ["Ba, with NiRh at 2.04 Å beneath it as cut", "Ba, with NiRh at 2.04 Å beneath it as cut"]}, "method": {"name": "r²SCAN+rVV10 on a slab", "program": "dft", "known_error": "In our r²SCAN tests on four faces of Fe and Ni, work functions were 0.25 to 1.0 eV too low, and Fe's mean surface energy matched measurement; other magnets' are untested."}, "notes": ["The slab was started in the crystal's magnetic order, and no other was tried at the face.", "The surface stress is rough: in our test on one face of a metal, it went from 0.8 to 1.9 N/m with the mesh and the thickness.", "Layers, chains or molecules can stay where they began, with forces under the limit, so the outer atoms' moves are unsure.", "The cut breaks no bond between nearest neighbours.", "The slab's two sides end in the same planes, but their atoms may lie differently, so its energy and stress are their means, and any pair of numbers has one for each.", "The slab is bare and stoichiometric. A learned potential (PET-OMat) chose its cut, and r²SCAN+rVV10 relaxed it from the crystal's own positions, with its middle held. A reconstruction may have been missed, and no other thickness was tried."], "caution": "Some of these results are doubtful; see the notes after them.", "values": {"mean_surface_energy_J_per_m2": 0.29, "cleavage_energy_meV_per_A2": 35.8, "work_function_eV": [2.62, 2.62], "mean_tensile_surface_stress_averaged_over_directions_N_per_m": -0.2, "outer_atoms_move_out_from_slab_middle_A": [{"Ba": -0.01}, {"Ba": -0.01}]}, "structure": {"cell": {"a": 4.261, "c": 25.181}, "sites": [["Ba", "3a", 0, 0, 0], ["Ba", "3a", 0, 0, 0.1621], ["Ni", "3a", 0, 0, 0.4142], ["Rh", "3a", 0, 0, 0.7478]], "relaxed_in": "r²SCAN+rVV10", "starting_structure": "a calculated one from the Open Quantum Materials Database", "slab": {"atoms": 8, "thickness_A": 16.8, "surface_cell": {"a": 4.26, "b": 4.26, "gamma": 120.0}}}, "ground_state": {"method": "r²SCAN+rVV10", "program": "dft", "energy_above_hull_meV_per_atom": 0, "magnetic_order": "ferromagnetic", "kind_of_order_is_decided_in_this_method": false}, "notes_on_the_results": {"notes": ["Those differ slightly, which adds to the error of any difference between the runs, and can by itself fail a check.", "The remaining notes are on the crystal's structure and ground state.", "The magnetic order is undecided, since a rougher run with opposed spins, which are slight within the atomic spheres, ended near or below parallel spins and wasn't followed up. DFT often gives a metal weak moments that the real one lacks, so this one's may not be real."]}, "run_times": {"this_property": ["The learned potential PET-OMat, first guess at the structure, which DFT may not use (4 atoms): 8 s on 4 vCPUs (Intel Xeon).", "The learned potential PET-OMat, screening and relaxations of candidate slabs (at most 96 atoms, 12 faces): 70 s on 16 vCPUs (AMD EPYC).", "r²SCAN+rVV10 relaxation in a fixed cell (8 atoms, 81 k-points, spin-polarised, cell with vacuum, 4 steps): 27 min on 4 vCPUs (Intel Xeon Platinum 8124M).", "r²SCAN+rVV10 single point (8 atoms, 169 k-points, spin-polarised, cell with vacuum): 15 min on 4 vCPUs (Intel Xeon 6975P-C).", "r²SCAN+rVV10 single point (4 atoms, 1,352 k-points, spin-polarised): 2.8 min on 4 vCPUs (Intel Xeon 6975P-C).", "Together these used 3.4 vCPU-hours."]}}